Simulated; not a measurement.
{"formula": "SrWO4", "space_group": "P4/nbm", "property": "point defect", "of": {"defect": "interstitial H"}, "method": {"name": "DD-RSH-CAM supercell at one k-point, with the atoms held where r²SCAN left them after a search in PBEsol, and corrected for its size", "program": "VASP 6.6.1, with our DFT code for the band gap and the permittivities, and pydefect 0.10.1 for the correction", "known_error": "Hydrogen's levels were 0.13 eV from measured ones on average in eight semiconductors, though in wide gaps it came out deep where a shallow state is also seen."}, "notes": ["Charges from +1 to −1 were calculated, in a supercell of 48 atoms whose images lie 9.7 Å apart. There, at one mean-value k-point, away from Γ, VASP relaxed ten defect structures with PBEsol, and then, with r²SCAN, the best at each charge that the defect held. A relaxation stops, often at its first step in the second functional, once it is predicted to gain under 4 meV more in the first or 8 meV in the second, and that gain is counted. One that runs out of steps may have up to 50 meV left. The size correction (after Kumagai and Oba) uses a static permittivity of 8.8 to 9.4 by axis.", "Only its likeliest places were calculated, so a lower one may have been missed. Only the nearest neighbours are listed, so longer bonds may be left out.", "The remaining notes are on the crystal's structure and ground state.", "In a wide-gap oxide of Ti, V, Nb, Ta, Mo or W, the gap in r²SCAN is typically 0 to 15% below the measured edge of absorption, by our tests."], "caution": "Some of these results are doubtful; see the notes after them.", "values": {"host_band_gap_eV": 7.12, "stable_charges": [1, 0, -1], "transition_levels": [{"charges": "+1/0", "above_valence_band_eV": 5.13, "below_conduction_band_eV": 2.0}, {"charges": "0/-1", "above_valence_band_eV": 5.73, "below_conduction_band_eV": 1.4}]}, "structure": {"origin_choice": 2, "cell": {"a": 5.864, "c": 5.079}, "sites": [["Sr", "2a", 0.25, 0.25, 0], ["W", "2d", 0.75, 0.25, 0.5], ["O", "8m", 0.0825, 0.9175, 0.2777]], "relaxed_in": "r²SCAN", "starting_structure": "a guess, made by putting other elements into another crystal's structure, and relaxing or resizing it with learned potentials"}, "ground_state": {"method": "r²SCAN", "program": "our DFT code", "energy_above_hull_meV_per_atom": 46, "magnetic_order": "none"}, "notes_on_the_results": {"notes": ["VASP then ran DD-RSH-CAM on three of the defect's structures and on the perfect cell, with the atoms held. Those are the states that were stable in r²SCAN or might become so, and the hybrid hasn't tested any other charge. The valence-band top is the perfect cell's highest level, moved by r²SCAN's step from its k-point to the true top, and the gap of 7.1 eV is DD-RSH-CAM's by our DFT code. These values leave out spin–orbit coupling, which narrows the ground state's gap by 0.03 eV. DD-RSH-CAM's share of exact exchange falls from 100% at short range to 29% at long range, which is the inverse of the crystal's electronic permittivity, and is half way between at 0.3 Å. Where a band edge is made of d levels whose shell isn't full, DD-RSH-CAM's gap can be far too wide: by 1 to 3 eV in the monoxides from MnO to NiO (Liu et al., 2020, J. Phys.: Condens. Matter 32, 015502). In our tests it is 0.7 eV too wide in TiO₂, whose shell is empty, and in LiCoO₂, whose cobalt has no moment, it is 6.5 eV where HSE06 gives 4.2.", "As the Fermi level rises through the gap, the defect's charge goes from +1 to 0, then −1. (+1/0) lies 5.13 eV above the valence-band top and 2.00 eV below the conduction-band bottom. (0/−1) lies 5.73 eV above the valence-band top and 1.40 eV below the conduction-band bottom.", "Counting from the valence-band top, the study from r²SCAN's energies, in HSE06's gap of 5.3 eV, has (+1/−1) at 4.05 eV. That puts (+1/−1) 1.29 eV below HSE06's conduction-band bottom.", "At a charge of +1, it has 1 O at 1.00 Å. At a charge of 0, with one unpaired electron and 82% of the atoms' spin on one W, it has 1 O at 0.98 Å. At a charge of −1, it has 1 W at 1.79 Å and 2 O at 2.17 Å.", "At a charge of −1, DD-RSH-CAM leaves a force of 0.8 eV/Å, net of any in the perfect cell, on an atom, so that state might gain up to some tenths of an eV by relaxing.", "The remaining notes are on the crystal's structure and ground state.", "The crystal's relaxation began in space group P2/c with 12 atoms in the primitive cell, and ended within 0.03 Å of the higher symmetry of space group P4/nbm.", "The crystal lies 46 meV per atom above another structure of this formula, one from the Materials Project in space group I4_1/a."]}, "run_times": {"this_property": ["Our DFT code, r²SCAN DFPT permittivity and Born charges with their ground state (12 atoms, 48 k-points, further k-points of its own for the field's response): 16 s on 4 vCPUs (AMD EPYC).", "Our DFT code, RPA@r²SCAN dielectric matrix at one q-point with its ground state (12 atoms, 2 k-points, 729 empty bands, 150 eV screening cutoff): 11 s on 16 vCPUs (AMD EPYC).", "Our DFT code, DD-RSH-CAM single point (12 atoms, 36 k-points): 22 s on 16 vCPUs (AMD EPYC).", "Our DFT code, DD-RSH-CAM's screened stand-in single point with band energies (12 atoms, 36 k-points, bands at 1 k-point): 24 s on 16 vCPUs (AMD EPYC).", "Our DFT code, r²SCAN single point (12 atoms, 48 k-points): 6 s on 4 vCPUs (AMD EPYC).", "Our DFT code, HSE06 single point with band energies (12 atoms, 36 k-points, bands at 1 k-point): 20 s on 16 vCPUs (AMD EPYC).", "Our DFT code, r²SCAN single point with band energies (12 atoms, 108 k-points, bands at 4 k-points): 7 s on 4 vCPUs (AMD EPYC).", "Our DFT code, r²SCAN DFPT Γ-point phonons, permittivity and Born charges with their ground state (12 atoms, 48 k-points, further k-points of its own for the field's response): 15 s on 16 vCPUs (AMD EPYC).", "pydefect, finite-size charge corrections, 12 runs: 2 to 3 s each on 4 vCPUs (AMD EPYC), summing to 27 s.", "Its runs, timed or not, include those on the perfect crystal, and the semilocal search for the defect's structures."]}}